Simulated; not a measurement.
{"formula": "Sm3Au3Bi4", "space_group": "I-43d", "property": "point defect", "of": {"defect": "Au on Sm's site"}, "method": {"name": "DD-RSH-CAM supercell at one k-point, with the atoms held where r²SCAN+rVV10 left them after a search in PBEsol, and corrected for its size", "program": "VASP 6.6.1, with our DFT code for the band gap and the permittivities, and pydefect 0.10.1 for the correction"}, "notes": ["Charges from 0 to −4 were calculated, in a supercell of 60 atoms whose images lie 10.1 Å apart. There, at one mean-value k-point, away from Γ, VASP relaxed 20 defect structures with PBEsol, and then, with r²SCAN+rVV10, the best at each charge that the defect held. A relaxation stops, often at its first step in the second functional, once it is predicted to gain under 4 meV more in the first or 8 meV in the second, and that gain is counted. One that runs out of steps may have up to 50 meV left. The size correction (after Kumagai and Oba) uses a static permittivity of 36.", "A shallow level's depth isn't the hybrid's own, since the model takes its mass and permittivity from the study in r²SCAN.", "The remaining notes are on the crystal's structure and ground state.", "Sm is calculated as trivalent, with its 4f electrons held in the core, so their moment and levels are left out. Its PAW file is pslibrary's, regenerated with an added f projector that was set by agreement with VASP.", "Sm's empty 4f level may really lie below the conduction band, and narrow the gap.", "Without spin–orbit coupling, the gap in r²SCAN+rVV10 of a compound of Pb, Bi or Po can be far wider than the real one, as it is in PbTe and Bi₂Te₃."], "caution": "Some of these results are doubtful; see the notes after them.", "values": {"host_band_gap_eV": 0.6, "stable_charges": [0, -1, -2], "further_charges_may_be_stable": true, "transition_levels": [{"charges": "0/-1", "above_valence_band_eV": 0.0, "below_conduction_band_eV": 0.6, "kind": "shallow acceptor"}, {"charges": "-1/-2", "above_valence_band_eV": 0.04, "below_conduction_band_eV": 0.56, "kind": "shallow acceptor"}]}, "structure": {"cell": {"a": 10.136}, "sites": [["Sm", "12a", 0.375, 0, 0.25], ["Au", "12b", 0.875, 0, 0.25], ["Bi", "16c", 0.0896, 0.0896, 0.0896]], "relaxed_in": "r²SCAN+rVV10", "starting_structure": "a calculated one from the Materials Project"}, "ground_state": {"method": "r²SCAN+rVV10", "program": "our DFT code", "energy_above_hull_meV_per_atom": 0, "magnetic_order_without_4f_moments": "none"}, "notes_on_the_results": {"notes": ["VASP then ran DD-RSH-CAM on two of the defect's structures and on the perfect cell, with the atoms held. Those are the states that were stable in r²SCAN or might become so, with any other spin that lay lowest in PBEsol but that neither of the two could hold, and the hybrid hasn't tested any other charge. The valence-band top is the perfect cell's highest level, moved by r²SCAN's step from its k-point to the true top, and the gap of 0.6 eV is DD-RSH-CAM's by our DFT code. Spin–orbit coupling is left out, and may narrow that gap by up to about 1 eV. The 4f electrons of Sm are held in the core, so any band edge, level or trapping that they would bring is left out. DD-RSH-CAM's share of exact exchange falls from 100% at short range to 3% at long range, which is the inverse of the crystal's electronic permittivity, and is half way between at 0.4 Å. Where a band edge is made of d levels whose shell isn't full, DD-RSH-CAM's gap can be far too wide: by 1 to 3 eV in the monoxides from MnO to NiO (Liu et al., 2020, J. Phys.: Condens. Matter 32, 015502). In our tests it is 0.7 eV too wide in TiO₂, whose shell is empty, and in LiCoO₂, whose cobalt has no moment, it is 6.5 eV where HSE06 gives 4.2.", "As the Fermi level rises through the gap, the defect's charge goes from 0 to −1, then −2. (0/−1) is shallow: no deeper state of its hole was found, and a hydrogen-like model with a calculated band mass of 0.95 free-electron masses binds it by under 0.01 eV. (−1/−2) is shallow: no deeper state of its hole was found, and a hydrogen-like model with a calculated band mass of 0.95 free-electron masses binds it by roughly 0.039 eV. No positive state was found to be stable in the gap.", "Counting from the valence-band top, the study from r²SCAN+rVV10's energies, in HSE06's gap of 0.8 eV, has (0/−1) shallow, under 0.01 eV from the valence-band top by a hydrogen-like model; (−1/−2) shallow, about 0.039 eV from the valence-band top by a hydrogen-like model.", "At a charge of −2, it has 4 Bi at 2.70 to 3.64 Å, 3 Au at 2.90 to 3.29 Å and 2 Sm at 3.01 to 3.03 Å, where Sm had 4 Au at 3.10 Å and 8 Bi at 3.44 to 3.58 Å (of which 2 Au are now 3.95 to 5.48 Å away and 4 Bi are now 4.40 to 5.52 Å away), and lies 2.4 Å off the site.", "In DD-RSH-CAM some of the charge is in a band at a charge of −1, so that state is left out.", "Where Au has a partly filled d or f shell, its levels are less sure, since its structures and spins come from semilocal functionals, and a hybrid too can misplace such a shell. No run was made at a positive charge, since the search stops where PBEsol shows no level of the defect's own for more holes, so such a state isn't ruled out.", "These further numbers aren't settled. A state at a charge of −1 isn't counted, since some of the charge is in a band. If it is counted, then by DD-RSH-CAM's own states, at −1 and −2, (−1/−2) lies 0.22 eV above the valence-band top. The energy of so spread a hole depends on the cell. At its one k-point, the perfect crystal's highest filled level lies 0.12 eV below the valence-band top, and the hole gains up to 0.06 eV by exchange with itself.", "At a charge of −2 it has moved so far that it is really an interstitial beside a vacancy. Only the nearest neighbours are listed, so longer bonds may be left out.", "The remaining notes are on the crystal's structure and ground state.", "A further run in VASP shows that spin–orbit coupling may open, close or invert a gap in the ground state."], "on_the_method": {"known_error": "This sort of defect wasn't checked systematically, but donors' levels deeper than 0.1 eV were 0.4 eV from measured ones on average, and anion vacancies' 0.2 eV."}}, "run_times": {"this_property": ["Our DFT code, r²SCAN DFPT permittivity and Born charges with their ground state (20 atoms, 5×5×5 k-mesh, 10×10×10 k-mesh for the field's response in a reduced basis): 9.5 min on 16 vCPUs (AMD EPYC).", "Our DFT code, RPA@r²SCAN dielectric matrix at one q-point with its ground state (20 atoms, 1 k-point, 2,172 empty bands, 100 eV screening cutoff): 56 s on 16 vCPUs (Intel Xeon).", "Our DFT code, DD-RSH-CAM single point (20 atoms, 3×3×3 k-mesh): 2.4 min on 16 vCPUs (Intel Xeon).", "Our DFT code, DD-RSH-CAM's screened stand-in single point with band energies (20 atoms, 3×3×3 k-mesh, bands at 1 k-point): 3.1 min on 16 vCPUs (Intel Xeon).", "Our DFT code, r²SCAN single point, 2 runs (20 atoms): 16 s (3×3×3 k-mesh) and 39 s (5×5×5 k-mesh) on 4 vCPUs (Intel Xeon).", "Our DFT code, r²SCAN single point with band energies, 2 runs (20 atoms, 4×4×4 k-mesh): 16 s (bands at 20 k-points) and 30 s (bands at 19 k-points) on 16 vCPUs (Intel Xeon).", "Our DFT code, r²SCAN single point with band energies (20 atoms, 32 k-points, bands at 4 k-points): 34 s on 4 vCPUs (Intel Xeon).", "Our DFT code, HSE06 single point with band energies (20 atoms, 3×3×3 k-mesh, bands at 1 k-point): 1.7 min on 16 vCPUs (AMD EPYC).", "Our DFT code, r²SCAN DFPT Γ-point phonons, permittivity and Born charges with their ground state (20 atoms, 5×5×5 k-mesh, 10×10×10 k-mesh for the field's response in a reduced basis): 19 min on 32 vCPUs (Intel Xeon).", "pydefect, finite-size charge corrections, 22 runs: 2 to 3 s each on 4 vCPUs, summing to 54 s.", "Its runs, timed or not, include those on the perfect crystal, and the semilocal search for the defect's structures."]}}